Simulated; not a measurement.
{"formula": "Cs3SbBr6", "space_group": "P4_2/m", "property": "band gap under pressure", "method": {"name": "r²SCAN+rVV10, from cells of slightly less and more volume with the shape and atoms relaxed, at 0 K", "program": "dft", "known_error": "In our tests of r²SCAN on nine mostly stiff crystals without moments, the gap's dE/d ln V was on average 1.0 eV from the measured one and its dE/dP 7 meV per GPa, though a soft crystal's error per GPa can be many times that."}, "notes": ["The slopes leave out spin–orbit coupling, which can change them.", "The remaining notes are on the crystal's structure and ground state.", "The gap of a halide in r²SCAN+rVV10 is typically 25 to 35% too narrow, by our tests.", "With spin–orbit coupling a gap in r²SCAN+rVV10 is usually too narrow, so it needn't be nearer the real one than the gap without."], "caution": "Some of these results are doubtful; see the notes after them.", "structure": {"cell": {"a": 9.746, "c": 7.948}, "sites": [["Cs", "2a", 0, 0, 0], ["Cs", "4j", 0.4075, 0.2353, 0], ["Sb", "2c", 0, 0.5, 0], ["Br", "4j", 0.2759, 0.5798, 0], ["Br", "8k", 0.0674, 0.3051, 0.2488]], "relaxed_in": "r²SCAN+rVV10", "starting_structure": "a guess, made by putting other elements into another crystal's structure, and relaxing or resizing it with learned potentials"}, "values": {"gap_slope_with_pressure_meV_per_GPa": -34.1, "gap_slope_with_log_volume_eV": 0.56, "least_direct_gap_slope_with_log_volume_eV": 0.27, "hydrostatic_bulk_modulus_GPa": 16.3}, "ground_state": {"method": "r²SCAN+rVV10", "program": "dft", "energy_above_hull_meV_per_atom": 0, "band_gap_eV": 3.11, "band_gap_with_spin_orbit_eV": 2.93, "magnetic_order": "none"}, "notes_on_the_results": {"notes": ["With 2% less and more volume (steps of 0.02 in ln V), and the shape and atoms relaxed, the pressure changes by +0.35 and −0.31 GPa, which is a bulk modulus of 16.3 GPa. Each 1% of volume changes a by 0.30% and c by 0.41%.", "The r²SCAN+rVV10 gap changes by −12 meV when squeezed and by +11 meV when stretched, so dE/d ln V is 0.56 eV and dE/dP is −34.1 meV per GPa.", "The least direct gap changes by −6 meV when squeezed and by +5 meV when stretched, so its dE/d ln V is 0.27 eV and its dE/dP is −16.8 meV per GPa.", "A slope of under 1 eV in the volume is within the method's error, so even its sign is unsure.", "The remaining notes are on the crystal's structure and ground state.", "Learned potentials relaxed some other structures of this formula and put them higher, and DFT didn't calculate them, so one may still be lower."]}, "run_times": {"this_property": ["r²SCAN+rVV10 relaxation in a fixed cell, 5 runs (20 atoms, 54 k-points): from 7 s (1 step) to 18 s (3 steps) on 16 vCPUs (Intel Xeon), summing to 75 s.", "r²SCAN+rVV10 single point with band energies, 3 runs (20 atoms, 3×3×3 k-mesh, bands at 35 k-points): 19 to 78 s each on 16 vCPUs (Intel Xeon), summing to 2.1 min.", "Together these used 54 vCPU-minutes."]}}